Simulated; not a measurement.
{"formula": "ZnGaSnSb3", "space_group": "Imm2", "property": "shifts of the vibrations at Γ with pressure", "method": {"name": "harmonic modes at Γ, from force constants by displacements in r²SCAN+rVV10, in cells with 2% less and more volume, with the shape and atoms relaxed", "program": "The DFT code, with our own scripts for the modes and their slopes", "known_error": "In our only test on a metal, Sb, the slope was nearly twice the measured one, while in 14 insulators without moments, half of 62 measured slopes, all under 10 cm⁻¹ per GPa, were met within 0.4."}, "notes": ["A Grüneisen parameter is −d ln ν/d ln V, and a slope is that times the frequency over the bulk modulus, both at zero pressure and 0 K.", "Under 50 cm⁻¹ neither a Grüneisen parameter nor a slope counts as a value, since a small error in the forces can change them much.", "In our tests, two codes' Grüneisen parameters differed by up to 0.15 for lines above 170 cm⁻¹, and mostly by up to 0.4 for those from 90 to 150, and none under 90 was compared. For a line near 90 cm⁻¹ that pressure softens fast, they were −5.9 and −4.4.", "In our tests on 20 non-magnetic metals in r²SCAN, 1.5 times the k-points along each axis changed the highest line's Grüneisen parameter by 3% or less in 18, and by 10 and 14% in the other two.", "The k-points can move a metal's low modes far: in our tests a denser mesh raised one by half in one metal, and made a large imaginary one real in another.", "The values leave out spin–orbit coupling."], "caution": "Some of these results are doubtful; see the notes after them.", "values": {"highest_mode_slope_cm-1_per_GPa": 6.2, "highest_mode_gruneisen_parameter": 1.47, "least_gruneisen_parameter_of_modes_from_50_cm-1": -1.2, "modes": [{"frequency_cm-1": 40, "symmetry": "B1", "allowed_in": "Raman and infrared", "gruneisen_parameter": null, "slope_cm-1_per_GPa": null, "kinetic_energy_and_motion": "Sb 55%, Zn 25%, Sn 20%"}, {"frequency_cm-1": 43, "symmetry": "B2", "allowed_in": "Raman and infrared", "gruneisen_parameter": null, "slope_cm-1_per_GPa": null, "kinetic_energy_and_motion": "Sb 54%, Ga 25%, Sn 21%"}, {"frequency_cm-1": 51, "symmetry": "B2", "allowed_in": "Raman and infrared", "gruneisen_parameter": -1.2, "slope_cm-1_per_GPa": -1.2, "kinetic_energy_and_motion": "Sb 57%, Zn 28%"}, {"frequency_cm-1": 53, "symmetry": "B1", "allowed_in": "Raman and infrared", "gruneisen_parameter": -1.0, "slope_cm-1_per_GPa": -1.1, "kinetic_energy_and_motion": "Sb 56%, Ga 27%"}, {"frequency_cm-1": 112, "symmetry": "A1", "allowed_in": "Raman and infrared", "gruneisen_parameter": 1.4, "slope_cm-1_per_GPa": 3.1, "kinetic_energy_and_motion": "Sb 66%, Sn 21%"}, {"frequency_cm-1": 130, "symmetry": "A1", "allowed_in": "Raman and infrared", "gruneisen_parameter": 1.2, "slope_cm-1_per_GPa": 3.2, "kinetic_energy_and_motion": "Sb 73%, Zn 20%"}, {"frequency_cm-1": 177, "symmetry": "A1", "allowed_in": "Raman and infrared", "gruneisen_parameter": 1.53, "slope_cm-1_per_GPa": 5.3, "kinetic_energy_and_motion": "Zn 65%, Sb 35%; stretches Zn–Sb"}, {"frequency_cm-1": 178, "symmetry": "B1", "allowed_in": "Raman and infrared", "gruneisen_parameter": 1.35, "slope_cm-1_per_GPa": 4.7, "kinetic_energy_and_motion": "Sb 53%, Sn 44%"}, {"frequency_cm-1": 181, "symmetry": "B2", "allowed_in": "Raman and infrared", "gruneisen_parameter": 1.46, "slope_cm-1_per_GPa": 5.2, "kinetic_energy_and_motion": "Sb 51%, Sn 39%"}, {"frequency_cm-1": 196, "symmetry": "B2", "allowed_in": "Raman and infrared", "gruneisen_parameter": 1.69, "slope_cm-1_per_GPa": 6.5, "kinetic_energy_and_motion": "Ga 44%, Sb 41%; stretches Ga–Sb"}, {"frequency_cm-1": 198, "symmetry": "B1", "allowed_in": "Raman and infrared", "gruneisen_parameter": 1.84, "slope_cm-1_per_GPa": 7.1, "kinetic_energy_and_motion": "Zn 56%, Sb 39%; stretches Zn–Sb"}, {"frequency_cm-1": 200, "symmetry": "A1", "allowed_in": "Raman and infrared", "gruneisen_parameter": 1.13, "slope_cm-1_per_GPa": 4.4, "kinetic_energy_and_motion": "Sn 57%, Sb 38%"}, {"frequency_cm-1": 208, "symmetry": "B2", "allowed_in": "Raman and infrared", "gruneisen_parameter": 1.66, "slope_cm-1_per_GPa": 6.7, "kinetic_energy_and_motion": "Zn 54%, Sb 38%; stretches Zn–Sb"}, {"frequency_cm-1": 209, "symmetry": "A1", "allowed_in": "Raman and infrared", "gruneisen_parameter": 1.2, "slope_cm-1_per_GPa": 4.9, "kinetic_energy_and_motion": "Ga 68%, Sb 29%; stretches Ga–Sb"}, {"frequency_cm-1": 216, "symmetry": "B1", "allowed_in": "Raman and infrared", "gruneisen_parameter": 1.47, "slope_cm-1_per_GPa": 6.2, "kinetic_energy_and_motion": "Ga 58%, Sb 38%; stretches Ga–Sb"}], "bulk_modulus_GPa": 51, "percent_change_of_axes_for_1_percent_of_volume": {"a": 0.33, "b": 0.34, "c": 0.33}}, "structure": {"cell": {"a": 4.409, "b": 4.43, "c": 18.604}, "sites": [["Zn", "2a", 0, 0, 0], ["Ga", "2a", 0, 0, 0.3469], ["Sn", "2a", 0, 0, 0.6698], ["Sb", "2b", 0, 0.5, 0.265], ["Sb", "2b", 0, 0.5, 0.5769], ["Sb", "2b", 0, 0.5, 0.9253]], "relaxed_in": "r²SCAN+rVV10", "starting_structure": "a calculated one, made by putting other elements into a structure from the Materials Project or the Crystallography Open Database and relaxing it with the learned potential PET-OMat"}, "ground_state": {"method": "r²SCAN+rVV10", "program": "dft", "energy_above_hull_meV_per_atom": 32, "magnetic_order": "none"}, "notes_on_the_results": {"notes": ["If it's really a metal, free electrons largely hide the infrared lines.", "A separate calculation of its harmonic spectrum, by frozen waves, found no imaginary mode at its own wavevectors.", "The remaining notes are on the crystal's structure and ground state.", "The ground state's bands, in r²SCAN+rVV10, touch or overlap only slightly, and that functional can close a real gap."]}, "run_times": {"this_property": ["r²SCAN+rVV10 relaxation in a fixed cell, 6 runs (6 atoms, 512 k-points): from 9 s (1 step) to 24 s (3 steps) on 16 vCPUs (AMD EPYC), summing to 99 s.", "r²SCAN+rVV10 finite-difference Γ-point phonons with their ground state, 3 runs (6 atoms, 512 k-points): 5.4 to 6.6 min each on 16 vCPUs (AMD EPYC), summing to 18 min.", "Together these used 5.3 vCPU-hours."]}}